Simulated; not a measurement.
{"formula": "Zr3Ir2CuGa2Al", "space_group": "Amm2", "property": "Mössbauer parameters", "of": {"nucleus": "193Ir"}, "method": {"name": "r²SCAN", "program": "dft", "known_error": "These runs use's own PAW data, which differ from the ground state's."}, "notes": ["Spin–orbit coupling is left out, which can move the gradients at and beside Ir. In our tests it moved some heavy elements' by next to nothing, and Bi's in Bi₂Se₃ by over half."], "structure": {"cell": {"a": 3.392, "b": 12.525, "c": 7.174}, "sites": [["Zr", "2a", 0, 0, 0], ["Zr", "4d", 0, 0.2004, 0.4054], ["Ir", "4e", 0.5, 0.1642, 0.1084], ["Cu", "2a", 0, 0, 0.6042], ["Ga", "4e", 0.5, 0.1307, 0.7328], ["Al", "2b", 0.5, 0, 0.3451]], "relaxed_in": "r²SCAN", "starting_structure": "a calculated one from the Open Quantum Materials Database"}, "values": {"sites": {"Ir": {"isomer_shift_mm_per_s": 1.49, "quadrupole_splitting_mm_per_s": 6.28, "Vzz_1e21_V_per_m2": 40.5, "asymmetry": 0.2, "Vzz_axis": "along a"}}}, "ground_state": {"method": "r²SCAN", "program": "dft", "energy_above_hull_meV_per_atom": 14, "magnetic_order": "none"}, "notes_on_the_results": {"notes": ["The parameters are for atoms at rest. Velocities are for the γ ray of 73 keV. The splitting has the sign of eQVzz, for the ground level's tabulated quadrupole moment Q of +751 mb (Stone, IAEA, INDC(NDS)-0833, 2021).", "By Löwdin's projections in the DFT code, Ir's d orbitals hold 8.02 electrons, and dxy + dx²−y² − (dxz + dyz)/2 − dz² is +0.04, with z along the axis of Vzz. These counts move charge from anions to cations, so they compare only between sites with like neighbours, and to about 0.03 electron. A positive imbalance makes Vzz more positive, but uneven p orbitals, which aren't counted, often outweigh it.", "The isomer shift is against Ir metal, from the density at the nucleus by a straight line that is fitted to the measured shifts of 7 sites. So few sites make the known error itself unsure, and five of them are complex ions, which we calculated in salts of our own choice."]}, "run_times": {"this_property": ["r²SCAN single point with electric field gradients (9 atoms, 2,688 k-points): 91 s on 4 vCPUs (Intel Xeon).", "r²SCAN single point with electric field gradients on a coarser k-mesh as a check (9 atoms, 1,200 k-points): 1.7 min on 4 vCPUs (Intel Xeon).", "r²SCAN single point (9 atoms, 576 k-points): 54 s on 4 vCPUs (AMD EPYC).", "Together these used 17 vCPU-minutes."]}}